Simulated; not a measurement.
{"material": "amorphous SiO₂/largely crystalline HfO₂ with an oxide layer of Zr, at 3.6×10¹⁴ cations/cm²", "family": "thinner and thicker dipole layers between amorphous silica and largely crystalline hafnia", "design": {"dopant": "Zr", "codopant": null, "share": 50, "cations": 4}, "added_cations_1e14_per_cm2": {"Zr": 3.63}, "method": "Learned potentials made this structure. NEP89 quenched the two films, and PET-MAD relaxed them, and then, with every mass set to 25 u, melted the middle of the stack at 5000 K, held it at 3200 K for 4.5 ps, cooled it to 1400 K in 9 ps and then to 100 K, and relaxed it. r²SCAN at 500 eV (PAW, Γ point, dipole correction) then relaxed it for up to 12 steps, towards 0.12 eV/Å. Atoms tagged 0 stayed where the potentials put them, and those tagged 2 moved as one body. The undoped stacks' and crystalline oxides' values were calculated beforehand in the DFT code, with the same PAW files. A threshold shift is the vacuum step of a blank, which is the same stack with a layer of HfO₂, less this stack's. The blank's layer has as many cations as this one. What HSE06 adds to the blank is taken from a blank with eight. No cell was tested for whether bonds still join the silica to the hafnia.", "check_against_measurements": "At this dose the method failed its check. With La, Al and Y, mean shifts from the blank were 0.165 V off, where predicting no shift gives 0.166, though the three came out in the measured order. From the stack with no layer, which wasn't the check's zero, they were 0.05 V off. The measured values were interpolated or scaled from other doses, and the other elements and quantities are unchecked at this one. No measured shift was compared for Zr.", "limits": "There is no silicon channel, gate metal or fixed charge, and the layer was put at the interface by hand. The potentials have no explicit long-range electrostatics. PET-MAD's energies favour large dipoles more than r²SCAN's do, so it probably exaggerates differences between layers. The slab's free faces can set its gap. The melt's height is fixed by an assumed volume for each oxide, which the added thickness mostly repeats.", "note": "This is one small glass. Its step scatters from glass to glass by 0.6 to 1.2 V, depending on the layer, so only the mean of many is a prediction. A state's shares are as the DFT code divides it among the atoms, and another division would give other shares.", "zero_of_the_shifts": "The blank only adds HfO₂ to HfO₂, which should shift nothing, yet its vacuum step lies 0.21 ± 0.05 V from that of the stack with no layer, for an unknown cause. So the zero of these shifts is unsure by about that much, and those from the blank were mostly more negative than the measured ones. This layer's mean shift is negative from the blank and positive from the stack with no layer, so the calculation doesn't show which way it moves a threshold.", "threshold_shift_of_all_cells_V": {"mean": -0.005, "standard_error": 0.066, "cells": 126, "mean_from_the_stack_with_no_layer": 0.207}, "r2SCAN": {"vacuum_step_hafnia_less_silica_eV": -0.859, "slab_gap_eV": 3.832, "highest_filled_state_shares": {"O": 0.96, "Si": 0.0, "Hf": 0.02, "Zr": 0.01}, "lowest_empty_state_shares": {"O": 0.45, "Si": 0.0, "Hf": 0.47, "Zr": 0.08}, "threshold_shift_V": -0.061, "largest_force_left_eV_per_angstrom": 0.055, "dopants": {"Zr": {"effective_coordination_number": 4.85, "oxygen_bond_angstrom": 2.054, "share_of_its_oxygens_on_Si": 0.42, "share_of_its_oxygens_on_Hf": 0.63}}, "Si_O_Si_bridges": 42, "oxygens_on_one_Si": 12, "O_O_bonds": 0}, "structure_from_the_learned_potentials": {"cell_angstrom": [10.5, 10.5, 28.0], "elements": "O Si O Si O O O O O O Si O Si O O O O Si O Si O O O Si O O Si O O O O Si Si Si O O Si O Si O O O O O O O Si Si Si O Si O Si Si O Si O O O O Si O Si Si O O O O O O Si O O Hf O O Hf Hf Hf Hf O Hf O O Hf O Hf Hf Hf Hf O Hf O O O Hf O O Hf Hf O O O O O O O O O O O Hf Hf O O O O O Hf O Hf Hf O Hf Hf O O O Hf O O O O O O O Hf O O O O O O O Zr O O O O O Zr O O Zr Zr O", "tags": "011100111010010010100100011001100000111000110001110100000111101111111011211212222112122221111221122112222122121211212221211211122221121111121211111111111111", "positions_angstrom": [[3.092, 1.121, 7.743], [0.546, 9.654, 13.489], [5.1, 6.17, 10.114], [6.207, 9.641, 10.951], [2.183, 6.984, 5.952], [3.866, 6.94, 7.992], [1.717, 2.554, 9.197], [0.45, 0.561, 12.579], [3.787, 2.25, 10.678], [9.058, 6.115, 8.661], [3.556, 0.623, 10.962], [5.565, 9.463, 7.585], [1.804, 0.98, 8.708], [0.157, 6.592, 10.72], [3.583, 2.873, 5.929], [0.832, 9.074, 6.59], [9.809, 2.082, 10.549], [8.568, 6.41, 7.151], [2.237, 0.144, 10.025], [7.041, 9.083, 8.146], [3.903, 4.361, 8.226], [0.644, 8.509, 12.346], [1.005, 6.893, 8.264], [4.42, 4.039, 6.712], [9.868, 6.897, 6.261], [5.949, 8.172, 11.531], [6.675, 1.363, 13.089], [9.535, 0.22, 5.582], [8.294, 2.97, 8.212], [10.247, 3.0, 13.138], [4.85, 10.321, 10.396], [8.001, 0.454, 6.115], [0.483, 0.132, 6.317], [3.167, 1.306, 6.138], [6.786, 10.088, 5.377], [8.024, 4.979, 6.528], [5.117, 7.297, 14.199], [6.645, 5.598, 12.109], [7.35, 4.1, 12.129], [7.524, 7.674, 7.393], [7.779, 2.079, 5.936], [0.487, 0.898, 7.764], [7.177, 9.218, 9.721], [6.619, 7.854, 13.996], [7.997, 10.326, 7.644], [5.934, 3.531, 6.918], [3.774, 6.914, 6.348], [9.174, 3.34, 9.632], [2.564, 3.294, 10.346], [1.834, 9.372, 14.485], [7.532, 3.424, 6.86], [4.427, 6.69, 12.816], [3.947, 5.738, 9.099], [5.308, 9.598, 5.988], [4.627, 8.132, 5.636], [0.841, 7.464, 6.74], [4.285, 0.281, 5.57], [8.203, 4.055, 10.747], [6.89, 0.14, 12.014], [8.007, 1.558, 13.97], [0.212, 2.021, 11.928], [4.343, 5.45, 5.884], [0.03, 5.975, 9.268], [5.494, 6.652, 11.603], [9.333, 6.747, 13.055], [3.325, 0.282, 12.501], [1.585, 3.034, 11.705], [2.847, 4.935, 10.207], [10.165, 1.369, 15.602], [1.712, 0.873, 5.506], [0.235, 6.961, 12.288], [5.424, 1.119, 14.052], [3.643, 3.19, 20.616], [8.38, 6.663, 18.047], [2.429, 1.432, 18.759], [8.843, 8.437, 22.571], [9.096, 2.916, 14.934], [10.14, 3.185, 22.199], [2.229, 8.438, 21.098], [4.892, 3.186, 22.2], [6.364, 10.186, 20.808], [6.326, 1.526, 17.262], [5.143, 3.063, 16.722], [8.892, 6.685, 20.613], [0.586, 9.041, 18.355], [8.843, 1.439, 22.57], [10.14, 6.685, 22.198], [10.141, 10.185, 22.2], [7.477, 1.436, 21.095], [1.457, 4.179, 13.679], [2.359, 8.67, 19.158], [3.84, 3.235, 18.504], [4.722, 5.116, 18.068], [8.892, 10.185, 20.613], [3.594, 8.439, 22.574], [4.166, 4.514, 15.714], [7.969, 2.997, 16.622], [3.594, 4.942, 22.575], [2.228, 4.939, 21.099], [4.938, 6.861, 18.83], [8.224, 6.285, 16.135], [0.784, 4.936, 22.621], [3.594, 1.439, 22.573], [8.844, 4.938, 22.572], [1.115, 6.688, 20.81], [2.052, 9.906, 17.051], [8.894, 3.186, 20.612], [6.037, 8.435, 22.619], [0.321, 4.27, 15.339], [6.365, 3.185, 20.81], [0.201, 3.064, 17.763], [4.891, 10.185, 22.2], [1.304, 1.587, 16.87], [6.731, 7.713, 18.67], [6.036, 1.436, 22.622], [9.236, 8.498, 17.682], [1.114, 3.186, 20.812], [1.115, 10.188, 20.811], [7.478, 4.936, 21.095], [7.627, 1.746, 18.878], [2.227, 1.437, 21.099], [1.163, 5.0, 17.336], [10.367, 0.291, 17.794], [7.477, 8.436, 21.096], [3.707, 10.284, 18.352], [1.022, 7.361, 17.212], [2.356, 1.506, 15.146], [3.643, 10.187, 20.615], [4.891, 6.685, 22.199], [6.364, 6.686, 20.808], [3.643, 6.689, 20.615], [7.534, 4.929, 18.974], [7.3, 0.027, 16.41], [0.786, 8.436, 22.623], [3.349, 3.935, 14.061], [4.964, 1.454, 18.81], [8.82, 3.387, 18.464], [2.287, 4.791, 19.002], [9.905, 5.345, 18.233], [0.786, 1.435, 22.623], [2.705, 5.938, 16.0], [6.036, 4.935, 22.621], [4.11, 8.132, 17.565], [8.007, 4.303, 13.642], [7.846, 6.331, 14.239], [9.739, 9.413, 14.432], [6.463, 2.765, 12.218], [2.601, 3.433, 16.891], [1.314, 5.967, 12.975], [4.561, 0.269, 16.611], [3.682, 0.239, 14.53], [10.469, 4.33, 9.364], [5.45, 5.945, 15.086], [2.584, 8.006, 16.099], [9.127, 10.122, 16.203], [4.174, 8.448, 14.791]]}, "structure_after_r2SCAN": {"cell_angstrom": [10.5, 10.5, 28.0], "elements": "O Si O Si O O O O O O Si O Si O O O O Si O Si O O O Si O O Si O O O O Si Si Si O O Si O Si O O O O O O O Si Si Si O Si O Si Si O Si O O O O Si O Si Si O O O O O O Si O O Hf O O Hf Hf Hf Hf O Hf O O Hf O Hf Hf Hf Hf O Hf O O O Hf O O Hf Hf O O O O O O O O O O O Hf Hf O O O O O Hf O Hf Hf O Hf Hf O O O Hf O O O O O O O Hf O O O O O O O Zr O O O O O Zr O O Zr Zr O", "tags": "011100111010010010100100011001100000111000110001110100000111101111111011211212222112122221111221122112222122121211212221211211122221121111121211111111111111", "positions_angstrom": [[3.092, 1.121, 7.743], [0.437, 9.751, 13.393], [5.057, 6.196, 10.129], [6.167, 9.791, 10.872], [2.183, 6.984, 5.952], [3.866, 6.94, 7.992], [1.682, 2.56, 9.171], [0.352, 0.604, 12.432], [3.759, 2.337, 10.619], [9.058, 6.115, 8.661], [3.562, 0.709, 10.873], [5.565, 9.463, 7.585], [1.804, 0.98, 8.708], [0.146, 6.662, 10.699], [3.583, 2.873, 5.929], [0.832, 9.074, 6.59], [9.717, 2.15, 10.506], [8.568, 6.41, 7.151], [2.238, 0.149, 10.008], [7.041, 9.083, 8.146], [3.903, 4.361, 8.226], [0.696, 8.503, 12.39], [1.005, 6.893, 8.264], [4.42, 4.039, 6.712], [9.868, 6.897, 6.261], [5.757, 8.348, 11.415], [6.559, 1.565, 12.998], [9.535, 0.22, 5.582], [8.294, 2.97, 8.212], [10.144, 3.08, 13.047], [4.867, 10.498, 10.231], [8.001, 0.454, 6.115], [0.483, 0.132, 6.317], [3.167, 1.306, 6.138], [6.786, 10.088, 5.377], [8.024, 4.979, 6.528], [5.039, 7.644, 14.126], [6.592, 5.81, 12.068], [7.283, 4.296, 12.037], [7.524, 7.674, 7.393], [7.779, 2.079, 5.936], [0.487, 0.898, 7.764], [7.193, 9.275, 9.72], [6.55, 8.156, 13.851], [7.997, 10.326, 7.644], [5.934, 3.531, 6.918], [3.774, 6.914, 6.348], [9.137, 3.42, 9.613], [2.507, 3.34, 10.309], [1.718, 9.676, 14.42], [7.532, 3.424, 6.86], [4.345, 6.91, 12.8], [3.947, 5.738, 9.099], [5.308, 9.598, 5.988], [4.627, 8.132, 5.636], [0.841, 7.464, 6.74], [4.285, 0.281, 5.57], [8.171, 4.22, 10.682], [6.782, 0.302, 11.964], [7.872, 1.731, 13.91], [0.123, 2.093, 11.869], [4.343, 5.45, 5.884], [0.032, 6.002, 9.274], [5.391, 6.819, 11.578], [9.289, 6.871, 12.985], [3.331, 0.358, 12.4], [1.546, 3.041, 11.67], [2.794, 4.973, 10.16], [10.004, 1.593, 15.4], [1.712, 0.873, 5.506], [0.238, 6.961, 12.282], [5.273, 1.413, 13.94], [3.376, 3.54, 20.427], [8.2, 6.981, 17.89], [2.193, 1.796, 18.587], [8.577, 8.786, 22.381], [8.96, 3.178, 14.808], [9.874, 3.535, 22.01], [1.962, 8.788, 20.909], [4.626, 3.536, 22.011], [6.097, 10.536, 20.619], [6.128, 1.834, 17.119], [4.982, 3.42, 16.653], [8.626, 7.034, 20.424], [0.328, 9.409, 18.149], [8.577, 1.788, 22.381], [9.874, 7.035, 22.009], [9.875, 10.534, 22.01], [7.211, 1.785, 20.906], [1.495, 4.071, 13.685], [2.085, 9.032, 18.969], [3.613, 3.529, 18.342], [4.474, 5.489, 17.927], [8.626, 10.534, 20.424], [3.328, 8.788, 22.385], [4.078, 4.92, 15.657], [7.778, 3.25, 16.465], [3.327, 5.292, 22.385], [1.961, 5.288, 20.91], [4.759, 7.208, 18.703], [8.111, 6.499, 15.993], [0.518, 5.286, 22.432], [3.327, 1.789, 22.384], [8.577, 5.287, 22.382], [0.849, 7.037, 20.62], [1.825, 10.286, 16.886], [8.628, 3.536, 20.423], [5.77, 8.785, 22.429], [0.21, 4.409, 15.23], [6.099, 3.535, 20.621], [-0.023, 3.358, 17.606], [4.625, 10.535, 22.01], [1.086, 1.938, 16.664], [6.56, 8.05, 18.508], [5.77, 1.785, 22.432], [9.012, 8.824, 17.447], [0.848, 3.536, 20.622], [0.848, 10.538, 20.621], [7.212, 5.285, 20.906], [7.39, 2.082, 18.726], [1.961, 1.787, 20.91], [0.959, 5.325, 17.155], [10.105, 0.636, 17.588], [7.211, 8.786, 20.906], [3.46, 10.624, 18.202], [0.818, 7.705, 17.019], [2.082, 1.977, 14.781], [3.376, 10.537, 20.426], [4.625, 7.035, 22.01], [6.098, 7.035, 20.619], [3.377, 7.038, 20.425], [7.302, 5.266, 18.778], [7.042, 0.296, 16.287], [0.519, 8.786, 22.433], [3.426, 4.251, 13.982], [4.74, 1.742, 18.66], [8.6, 3.715, 18.297], [2.049, 5.108, 18.813], [9.718, 5.659, 18.098], [0.519, 1.785, 22.434], [2.552, 6.28, 15.89], [5.77, 5.284, 22.432], [3.935, 8.529, 17.488], [7.922, 4.507, 13.545], [7.741, 6.587, 14.105], [9.6, 9.549, 14.297], [6.397, 2.958, 12.1], [2.42, 3.746, 16.708], [1.218, 5.857, 12.926], [4.263, 0.671, 16.428], [3.502, 0.602, 14.413], [10.475, 4.361, 9.37], [5.382, 6.339, 15.074], [2.428, 8.332, 15.986], [8.874, 10.428, 15.969], [4.072, 8.776, 14.702]]}, "run_times": ["melt and quench of 2 cells with the learned potential PET-MAD, 64 runs (156 atoms): 1,876 to 5,556 s each on 4 vCPUs (AMD EPYC, Intel Xeon).", "r²SCAN relaxation, 128 runs (156 atoms): 100 to 693 s each on 16 vCPUs (AMD EPYC, Intel Xeon).", "HSE06 single point, 4 runs (156 atoms): 367 to 879 s each on 16 vCPUs (AMD EPYC, Intel Xeon)."]}